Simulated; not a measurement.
{"formula": "BaLa2O4", "space_group": "Fd-3m", "property": "point defect", "of": {"defect": "interstitial Ba"}, "method": {"name": "r²SCAN supercell at one k-point, searched from several starting structures in PBEsol, corrected for its size, and set against HSE06's band edges", "program": "VASP 6.6.1, with our DFT code for the band edges and the permittivity, and pydefect 0.10.1 for the correction"}, "notes": ["Charges from +2 to −2 were calculated, in a supercell of 56 atoms whose images lie 10.5 Å apart. There, at one mean-value k-point, away from Γ, VASP relaxed twelve defect structures with PBEsol, and then, with r²SCAN, the best at each charge that the defect held. A relaxation stops, often at its first step in the second functional, once it is predicted to gain under 4 meV more in the first or 8 meV in the second, and that gain is counted. One that runs out of steps may have up to 50 meV left. The size correction (after Kumagai and Oba) uses a static permittivity of 18.3.", "Only its likeliest places were calculated, so a lower one may have been missed. Only the nearest neighbours are listed, so longer bonds may be left out. HSE06 often makes so wide a gap too narrow, by a few tenths of an eV or, in the widest, by over 2 eV, so levels may lie further from one edge or both than is given, and one just inside the true gap may be missed. The edges' error also passes into the formation energies of charged states, and of those with a shallow or localised carrier.", "The remaining notes are on the crystal's structure and ground state.", "The gap in r²SCAN is typically 20 to 30% too narrow, by our tests."], "caution": "Some of these results are doubtful; see the notes after them.", "structure": {"origin_choice": 2, "cell": {"a": 10.492}, "sites": [["Ba", "8a", 0.125, 0.125, 0.125], ["La", "16d", 0.5, 0.5, 0.5], ["O", "32e", 0.2679, 0.2679, 0.2679]], "relaxed_in": "r²SCAN", "starting_structure": "a calculated one from the Materials Project"}, "values": {"host_band_gap_eV": 4.84, "stable_charges": [2, 1], "further_charges_may_be_stable": true, "transition_levels": [{"charges": "+2/+1", "above_valence_band_eV": null, "below_conduction_band_eV": null}], "formation_energy_with_fermi_level_at_valence_band_top_eV": {"+2": -4.89, "+1": null}, "formation_energy_with_fermi_level_in_mid_gap_eV": -0.05, "growth_for_these_energies": {"favours_the_defect": "most", "chemical_potentials_from_elements_at_0_K_eV": {"Ba": -0.06}, "in_equilibrium_with": ["the phases into which the crystal would decompose, in its place", "solid BaO from the Materials Project", "solid Ba₂O from our own calculations"]}, "opposite_growth": {"chemical_potentials_from_elements_at_0_K_eV": {"Ba": -4.42}, "in_equilibrium_with": ["the phases into which the crystal would decompose, in its place", "O₂ gas at 1000 K and 1 bar", "solid BaO from the Materials Project"], "adds_to_formation_energy_eV": 4.36}, "unpaired_electrons": {"+2": 0, "+1": 1}}, "ground_state": {"method": "r²SCAN", "program": "our DFT code", "energy_above_hull_meV_per_atom": 22, "magnetic_order": "none"}, "notes_on_the_results": {"notes": ["Aligned by the mean electrostatic potential, HSE06's valence-band top lies 0.66 eV below r²SCAN's, and its conduction-band bottom 0.15 eV above r²SCAN's, whose gap is 4.02 eV with the supercell's settings. Unless it is said below, a deep level stays put while those edges move, so its depth changes by that edge's shift.", "It isn't known whether the defect can turn negative.", "At a charge of +2, it has 6 O at 2.58 to 2.96 Å, and 2 Ba atoms have moved 1.4 Å away from it. At a charge of +1 the defect has the localised electron. 22% of its orbital is on one Ba, with 22% on another Ba and 13% in all on two La, up to 5.1 Å away. The first Ba's 6 bonds to O, of 2.45 to 3.35 Å, change by between −0.10 and +0.04 Å.", "At a charge of −2 it or the atoms near it can rearrange, but the best such structure that was found misses being stable by 0.43 eV where it comes nearest: it has 6 O at 2.88 Å and 2 Ba at 2.89 to 2.91 Å.", "These energies put the crystal 9 meV per atom above its competing phases of other formulas, which is within the functional's error, so it is taken as level with them, which narrows the chemical potentials' range or fixes them. From its element at 0 K, whatever else that would form, it costs 0.06 eV less.", "The following capture's numbers are only for information, and aren't settled, since the energy of one of its two charges isn't. At a charge of +1 the defect can capture a hole from the valence-band top, which frees 4.08 eV. The atoms then move, by 3.5 amu^½ Å in mass-weighted distance, and give 0.53 eV to phonons, so the emission peaks at 3.55 eV. Of that relaxation, 0.33 eV is the correction for the cell's size, mostly for the ions' polarisation beyond it. The motion and its forces are only those within the cell. By the forces that set off that motion, the phonons' mean energy is 43 meV, and so the Huang–Rhys factor is 12. That makes the band 0.36 eV wide at half its height in the cold, and 0.43 eV at 300 K. The two states' parabolas cross 6.0 eV up, which is the classical barrier to capture without light. Any error in HSE06's gap passes into these energies.", "Much of the conduction-band bottom lies on La, whose 4f levels r²SCAN misplaces, so the defect's levels are less sure than usual.", "These further numbers aren't settled. By r²SCAN's own states, at +2, +1, 0, −1 and −2, without the trapped one, (+1/0) lies 0.20 eV inside the conduction band.", "At a charge of +1 the electron is loosely trapped. In our tests such ones came out up to 1.1 eV deeper than in HSE06, so that charge's energy and levels aren't settled. Whether a charge more negative than +1 is stable isn't known, since that turns on an energy that this method can't give.", "These numbers aren't settled, and are only for information. With the Fermi level at the valence-band top, the formation energy came out at −0.81 eV at a charge of +1, 4.00 eV or less at 0, 9.23 eV at −1 and 14.11 eV at −2. A bound isn't a run's energy, but that of the next charge with a weakly bound carrier added. A localised carrier's energy is from an orbital of the distorted cell without it, and moves with its band edge from r²SCAN to HSE06. Counted from the valence-band top, the runs put the level (+2/+1) at 4.08 eV.", "O₂ is taken as no richer than at 1000 K and 1 bar, and all else is at 0 K. With the Fermi level less than 2.44 eV above the valence-band top its energy is below zero, so it would form until it had pushed the Fermi level back.", "The remaining notes are on the crystal's structure and ground state.", "The crystal lies 22 meV per atom above another structure of this formula, one from the Materials Project in space group Pnma."], "on_the_method": {"known_error": "This sort of defect wasn't checked systematically, but donors' levels deeper than 0.1 eV were 0.4 eV from measured ones on average, and anion vacancies' 0.6 eV; formation energies were 0.5 eV off for Schottky and Frenkel pairs, nearly all in halides, and a like calculation of neutral oxygen vacancies was 0.8 eV off."}}, "run_times": {"this_property": ["Our DFT code, r²SCAN single point (14 atoms, 3×3×3 k-mesh): 4 s on 4 vCPUs (Intel Xeon 6975P-C).", "Our DFT code, HSE06 single point with band energies (14 atoms, 16 k-points, bands at 1 k-point): 26 s on 16 vCPUs (AMD EPYC).", "Our DFT code, r²SCAN single point with band energies (14 atoms, 4×4×4 k-mesh, bands at 4 k-points): 9 s on 4 vCPUs (AMD EPYC).", "Our DFT code, r²SCAN DFPT Γ-point phonons, permittivity and Born charges with their ground state (14 atoms, 3×3×3 k-mesh, further k-points of its own for the field's response): 16 s on 16 vCPUs (AMD EPYC).", "pydefect, finite-size charge corrections, 23 runs: 2 to 7 s each on 4 vCPUs (AMD EPYC), summing to 67 s.", "Its runs, timed or not, include those on the perfect crystal, and any on an element, but not those behind its hull of competing phases."]}}